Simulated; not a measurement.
{"formula": "(H3O)Br·3H2O", "space_group": "P2_1", "property": "orbital make-up of the electronic states", "method": {"name": "r²SCAN+rVV10, with Löwdin's projections of the states", "program": "our DFT code", "known_error": "In our tests on 61 crystals, our DFT code and VASP agreed within 0.05 eV on a centre and 1 point on a share nine times in ten, but another choice of orbitals often changes a share by 10 to 60% of itself, and typically moves a centre by 0.1 eV, or by 0.3 for an early metal's d and 0.7 for a metal's p."}, "notes": ["Our DFT code projects the states on free atoms' orbitals, made orthogonal by Löwdin's method, and our own script averages over energy, so counts and shares are approximate.", "A shell's centre is the mean energy of the middle 80% of its filled states, over all its element's atoms, and its marks are the means around their 10% and 90% points. Its count includes its share of the bonds, so a formally empty shell has one too.", "What a shell has below the lowest energy that is counted, as in the 2s bands of N, O and F, is left out, so its count can be short.", "Energies are from the valence-band top, and states are counted down to −12 eV. A shell may have gaps between its marks, so its centre is a mean and needn't be a level. Weight in a distant band can pull a mark far out, and the centre too.", "The shares of the highest filled and the lowest empty state are means over any states that are degenerate with them. Those within 0.3 eV can differ, since a flatter band nearby can outweigh that state.", "The rest of the states lies in shells that aren't named, such as most elements' outer s, or in no orbital, as between the atoms.", "These states are calculated without spin–orbit coupling, which would split Br 4p.", "The remaining notes are on the crystal's structure and ground state.", "In a crystal of molecules, the gap in r²SCAN+rVV10 was typically 35 to 45% narrower than by G₀W₀ in our tests."], "caution": "The crystal's structure or ground state is in some doubt; see the notes after the results.", "values": {"filled_shells": {"O 2p": {"electrons_per_atom": 5.0, "centre_eV": -4.75, "lower_mark_eV": -8.2, "upper_mark_eV": -1.9}, "H 1s": {"electrons_per_atom": 0.4, "centre_eV": -7.49, "lower_mark_eV": -8.5, "upper_mark_eV": -4.0}, "Br 4p": {"electrons_per_atom": 5.6, "centre_eV": -0.57, "lower_mark_eV": -1.3, "upper_mark_eV": -0.2}}, "shares_within_0.3_eV_of_the_valence_band_top_percent": {"Br 4p": 93, "O 2p": 5, "H 1s": 2, "the rest": 1}, "shares_within_0.3_eV_of_the_conduction_band_bottom_percent": {"H 1s": 62, "O 2p": 3, "Br 4p": 1, "the rest": 34}, "shares_of_the_highest_filled_state_percent": {"Br 4p": 94, "O 2p": 4, "H 1s": 1}, "shares_of_the_lowest_empty_state_percent": {"H 1s": 63, "O 2p": 2, "Br 4p": 1, "the rest": 34}}, "structure": {"cell": {"a": 6.88, "b": 11.243, "c": 7.173, "beta": 110.77}, "sites": [["O", "2a", 0.0015, 0, 0.3022], ["O", "2a", 0.1155, 0.2196, 0.7991], ["O", "2a", 0.1948, 0.2103, 0.456], ["O", "2a", 0.2221, 0.8486, 0.556], ["O", "2a", 0.245, 0.7181, 0.0033], ["O", "2a", 0.3909, 0.6896, 0.4104], ["O", "2a", 0.4444, 0.2196, 0.0928], ["O", "2a", 0.4613, 0.9874, 0.8063], ["H", "2a", 0.0056, 0.4852, 0.8351], ["H", "2a", 0.0545, 0.1413, 0.8034], ["H", "2a", 0.1174, 0.1411, 0.3828], ["H", "2a", 0.1323, 0.9036, 0.4463], ["H", "2a", 0.143, 0.4931, 0.7034], ["H", "2a", 0.1452, 0.2197, 0.6738], ["H", "2a", 0.1454, 0.2801, 0.3715], ["H", "2a", 0.165, 0.7921, 0.9727], ["H", "2a", 0.2883, 0.707, 0.1485], ["H", "2a", 0.2953, 0.7876, 0.4981], ["H", "2a", 0.3049, 0.2218, 0.9658], ["H", "2a", 0.3279, 0.9022, 0.6632], ["H", "2a", 0.371, 0.6114, 0.4602], ["H", "2a", 0.394, 0.475, 0.1832], ["H", "2a", 0.4232, 0.7229, 0.9527], ["H", "2a", 0.4525, 0.1404, 0.157], ["H", "2a", 0.4556, 0.1993, 0.5422], ["H", "2a", 0.4619, 0.9729, 0.9411], ["Br", "2a", 0.0553, 0.4514, 0.1641], ["Br", "2a", 0.4747, 0.4621, 0.7185]], "relaxed_in": "r²SCAN+rVV10", "starting_structure": "a calculated one from the Materials Project"}, "ground_state": {"method": "r²SCAN+rVV10", "program": "our DFT code", "energy_above_hull_meV_per_atom": 0, "magnetic_order": "none"}, "notes_on_the_results": {"notes": ["The remaining notes are on the crystal's structure and ground state.", "The crystal's relaxation began in space group P1 with 56 atoms in the primitive cell, and ended within 0.03 Å of the higher symmetry of space group P2_1.", "Learned potentials relaxed some other structures of this formula and put them higher, and DFT didn't calculate them, so one may still be lower."]}, "run_times": {"this_property": ["Our DFT code, r²SCAN+rVV10 single point with density of states (56 atoms, 48 k-points, 405-point k-mesh for the density of states): 6.2 min on 16 vCPUs (Intel Xeon)."]}}